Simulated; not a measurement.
{"fragment": "CO", "formula": "CO", "covered_by": "O*, 15 in the cell, or 12.1 a nm²", "face": "tetragonal MoSi₂(112)", "about": "Part of a network of reactions for the thermal atomic layer deposition of MoSi2 on itself. The slab was cut from the crystal at rev-vdW-DF2's lattice (a = 3.215, c = 7.867 Å), and is 8.3 Å thick, with its lowest 57% of atoms held and Si outermost. In rev-vdW-DF2 it had the lowest surface energy of 19 endings of 9 low-index faces that aren't polar, each in its smallest cell, at chemical potentials midway between those of the film's equilibria with its two neighbouring solids. In rev-vdW-DF2's tests of this slab with Cl, CO and an adatom, a finer k-mesh than the energies' moved an energy of adsorption by up to 0.02 eV (1.8%), a wider cell (where the site was the same) by 0.03 eV (2.3%), and more held layers by 0.09 eV (7.4%), where the percentages are of those energies' mean size. Its outer atoms shift off their symmetric places, in patterns that lie within 0.02 eV a cell of one another. The film is taken to be this form of the crystal, though it may grow in another, or be amorphous.", "method": "Plane-wave PAW DFT in our DFT code. rev-vdW-DF2 made the structures and vibrations, from starts that learned potentials proposed, and r²SCAN+rVV10, optB88-vdW and RPBE are single points on those structures. optB88-vdW is close kin to rev-vdW-DF2, so their agreement shows little. RPBE has no dispersion, so it binds large fragments too weakly, to the slab and to each other. A star marks what is adsorbed. Energies are electronic, with no zero-point energy unless they say so. PET-MAD ran with D3 dispersion. The slab is Mo24Si60, with its lowest 48 atoms held, in a cell of 1.24 nm² by 25 Å, with a dipole correction. Its k-mesh is 2×2 shifted for structures and 3×3 for energies, which are extrapolated from a Gaussian smearing of 0.2 eV. Each energy had a search for lower electronic states. rev-vdW-DF2's also tested for a magnet, and the other methods have spin only where it found one. In a bond or a structure the slab's atoms are marked (s) and the layer's (l), and z is from the slab's highest atom under the layer alone. Atoms count as bonded within 1.22 times the sum of their covalent radii plus 0.1 Å, and hollows of different stacking aren't told apart. Wavenumbers are with the slab held still, so by the reduced mass the stretch of a bond to one of its atoms is too low, by up to about half where that atom is much the lighter. The layer is held still too, so the stretch of a heavy atom's bond to one of its light atoms can be several times too low. The layer's copies are spectators, and whatever the equation names is added to them. Every structure has that same count, which stay whole on the slab but are arranged anew, and its energy is taken against the layer alone, as its own search arranged it, which needn't be the lowest way. What is added can squeeze the spectators into the rest of a small cell, which can cost more than on a wide face at this coverage. Only a metal atom that is added, bare or in a complex, may bond to spectators, and not if one of its ligands is their like. Any other bond to one counts as another species, and so as another step. Whether such a layer would form, or last at a process's temperature, isn't tested here.", "the_layer_alone_in_rev-vdW-DF2": {"copies_by_their_bonds": {"O to 2 Si": 9, "O to 1 Mo and 2 Si": 6}, "it_rebuilds_the_face": "It moves atoms of the slab by up to about 1.5 Å."}, "known_errors": ["Against 9 binding energies of H, O and small molecules on Ru, Rh and Ir, derived from measurements, the mean absolute error was 0.33 eV (29% of the mean size) in rev-vdW-DF2, 0.49 (43%) in r²SCAN+rVV10, 0.33 (29%) in optB88-vdW and 0.29 (25%) in RPBE. In rev-vdW-DF2, all of them were too strong. RPBE's error is mostly that of NH₃ and two alkanes, which it binds too weakly or not at all. In rev-vdW-DF2, 7 differences between them of over 0.2 eV (0.61 on average) were 25% off, and 100% had the right sign. So rev-vdW-DF2 missed our pass mark (0.2 eV and 25%, with differences under 50% off and 85% right in sign). Trends between faces are barely tested. No measured case had a halogen, a precursor or a large ligand, or was on Mo or a compound.", "That check is of clean faces. Among spectators only two values were checked, water's binding among O on Ru and CO's barrier to burning among O on Rh (with 0.44 of a layer, against the measured 0.5), and the mean absolute error was 0.18 eV (20% of the mean size) in rev-vdW-DF2, 0.33 (37%) in r²SCAN+rVV10, 0.18 (21%) in optB88-vdW and 0.27 (30%) in RPBE. These are too few for a pass.", "A lower arrangement may exist. A fragment that is no step's reactant has seldom had such a start.", "Of 161 random states and tops on covered faces, a search twice as long from another seed found one lower by over 0.1 eV for 29 (18%), by 1.12 eV at most, and only a higher one for 25. It found one for 1 of the 2 that had none.", "In 14 random cases with no spin in the narrower cells, VASP's r²SCAN+rVV10 gave the saddles' heights over their two ends within 0.008 eV of this program's on average (1.0% of their mean size), and 0.04 eV at worst."], "search": "The learned potential PET-MAD relaxed 68 starts, and then 32 changes to the lowest. Some were set aside, as one of the slab's atoms left its site (6 starts); it bonded to a spectator (4 starts). Another learned potential relaxed the lowest again. DFT relaxed 5 of the proposed structures.", "reaction": "CO(g) → CO*", "its_energy_eV": {"covered": {"rev-vdW-DF2": -0.87, "r²SCAN+rVV10": -1.12, "optB88-vdW": -0.72, "RPBE": -0.35, "range": "0.77 eV, 101% of their mean size (0.40 eV without RPBE)", "signs": "agree"}, "clean": {"rev-vdW-DF2": -0.76, "r²SCAN+rVV10": -0.72, "optB88-vdW": -0.73, "RPBE": -0.32}}, "rise_from_the_clean_face_eV": {"rev-vdW-DF2": -0.11, "r²SCAN+rVV10": -0.41, "optB88-vdW": 0.02, "RPBE": -0.04, "range": "0.43 eV, 297% of their mean size (0.43 eV without RPBE)", "signs": "too near zero to tell"}, "in_rev-vdW-DF2": {"bonded": "C to 1 Mo", "bonded_on_the_clean_face": "C to 1 Mo", "bonds_to_the_slab_Å": {"C1–Mo(s)": [2.02]}, "own_bonds_Å": {"C1–O2": 1.16}, "bader_charge_e": -0.37, "bader_charges_e": {"C1": 0.69, "O2": -1.05}, "work_function_eV": {"the_layer_alone": 5.82, "with_it": 5.94}, "wavenumbers_cm-1": "104 161 372 461 476 1925", "to_the_nearest_spectators_Å": ["C1–O(l) 2.73", "C1–O(l) 2.82", "C1–O(l) 2.93"], "structure_Å": "C1 0.00 0.00 0.10; O2 -0.38 0.19 1.19; Mo(s) 0.83 -0.46 -1.68; O(l) 1.88 1.97 0.27; O(l) 2.76 -0.37 -0.33; O(l) -2.24 -1.86 -0.28"}, "notes_on_the_results": {"doubts": ["CO*, with the layer, moves an atom of the slab by about 1.46 Å, so it doesn't simply lie on the face as that was cut."]}, "run_times": ["a search for a fragment's layers with the learned potential PET-MAD (105 atoms): 2,355 s on 16 vCPUs (AMD EPYC).", "anneals by molecular dynamics, and relaxations with a learned potential, and not DFT (99 atoms): 109 s on one shared H100.", "relaxations with a learned potential, and not DFT, 2 runs (99 to 101 atoms): 1 s each on one shared H100.", "rev-vdW-DF2 relaxation of a slab in our DFT code, 10 runs (99 to 101 atoms): 56 to 282 s each on 16 vCPUs (AMD EPYC, Intel Xeon).", "rev-vdW-DF2 single point on a slab in our DFT code, with a search for lower electronic states, 3 runs (99 to 101 atoms): 24 to 269 s each on 16 vCPUs (AMD EPYC).", "a search for a fragment's poses with the learned potential PET-MAD (86 atoms): 204 s on 16 vCPUs (AMD EPYC).", "a search for a fragment's poses among spectators with the learned potential PET-MAD (101 atoms): 464 s on 16 vCPUs (AMD EPYC).", "r²SCAN+rVV10 single point on a slab in our DFT code, with a search for lower electronic states, 2 runs (99 to 101 atoms): 122 to 139 s each on 16 vCPUs (AMD EPYC).", "optB88-vdW single point on a slab in our DFT code, with a search for lower electronic states, 2 runs (99 to 101 atoms): 39 to 58 s each on 16 vCPUs (AMD EPYC, Intel Xeon).", "RPBE single point on a slab in our DFT code, with a search for lower electronic states, 2 runs (99 to 101 atoms): 28 to 84 s each on 16 vCPUs (AMD EPYC).", "rev-vdW-DF2 force constants of an adsorbate by finite differences in our DFT code (101 atoms): 485 s on 16 vCPUs (Intel Xeon)."]}